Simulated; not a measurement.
{"formula": "CsGeB3O7", "space_group": "Pna2_1", "property": "the band gap in LAK, TASK, mTASK or HLE17, semilocal stand-ins for a hybrid", "method": {"name": "a meta-GGA made for gaps, starting from the crystal as relaxed in r²SCAN", "program": "VASP 6.6.1", "settings": {"functional": "mTASK"}, "run_in": "mTASK", "in_general": "Each meta-GGA is self-consistent on the ground state's structure and magnetic order, without spin–orbit coupling. Against measured gaps, our mean signed errors for s–p semiconductors and for insulators over 4.5 eV were: TASK +0.1 and −0.5 eV, mTASK +0.4 and +0.5, LAK −0.2 and −2.4, HLE17 −0.3 and −1.7, and r²SCAN −0.6 and −2.5. All were low for oxides with empty d shells, and TASK averaged −0.7 in oxides and fluorides. VASP gives the levels, and our own scripts find the band edges. Any check in GPAW calls Libxc through a wrapper of our own for LAK and HLE17, and makes some of its PAW files afresh."}, "values": {"band_gap_in_mTASK_in_eV": 7.45, "excess_of_the_least_direct_gap_over_the_band_gap_in_mTASK_in_eV": 0}, "structure": {"cell": {"a": 9.58, "b": 9.855, "c": 7.018}, "sites": [["Cs", "4a", 0.0035, 0.1723, 0], ["Ge", "4a", 0.2275, 0.3891, 0.4876], ["B", "4a", 0.0411, 0.718, 0.9531], ["B", "4a", 0.1517, 0.5644, 0.1919], ["B", "4a", 0.1733, 0.509, 0.8612], ["O", "4a", 0.0744, 0.6741, 0.1477], ["O", "4a", 0.0932, 0.6159, 0.8129], ["O", "4a", 0.1043, 0.8507, 0.9147], ["O", "4a", 0.1095, 0.2625, 0.4307], ["O", "4a", 0.1856, 0.5459, 0.3802], ["O", "4a", 0.1997, 0.4767, 0.0523], ["O", "4a", 0.2356, 0.4222, 0.7346]], "relaxed_in": "r²SCAN", "starting_structure": "a measured one from the Crystallography Open Database"}, "notes_on_the_results": {"notes": ["Band gap in mTASK, by VASP, on the structure that r²SCAN gave: 7.45 eV, direct, at Γ.", "Band gap in r²SCAN itself, by our DFT code in the ground state: 5.52 eV, direct, at Γ."]}, "run_times": {"this_calculation": ["VASP, mTASK ground state and band-edge search (48 atoms, 16 k-points): 25 min on 16 vCPUs (Intel Xeon)."]}}